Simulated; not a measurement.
{"formula": "Hf3ZrS8", "space_group": "R-3m", "property": "point defect", "of": {"defect": "interstitial S"}, "method": {"name": "HSE06 supercell at one k-point, with the atoms held where r²SCAN+rVV10 left them after a search in PBEsol, and corrected for its size", "program": "VASP 6.6.1, with our DFT code for the band gap and the permittivities, and pydefect 0.10.1 for the correction"}, "notes": ["Charges from 0 to −2 were calculated, in a supercell of 48 atoms whose images lie 10.3 Å apart. There, at one mean-value k-point, away from Γ, VASP relaxed nine defect structures with PBEsol, and then, with r²SCAN+rVV10, the best at each charge that the defect held. A relaxation stops, often at its first step in the second functional, once it is predicted to gain under 4 meV more in the first or 8 meV in the second, and that gain is counted. One that runs out of steps may have up to 50 meV left. The size correction (after Kumagai and Oba) uses a static permittivity of 5 to 38 by axis.", "Only its likeliest places were calculated, so a lower one may have been missed. Only the nearest neighbours are listed, so longer bonds may be left out.", "The remaining notes are on the crystal's structure and ground state.", "The gap in r²SCAN+rVV10 is typically 20 to 30% too narrow, by our tests."], "caution": "Some of these results are doubtful; see the notes after them.", "structure": {"cell": {"a": 7.289, "c": 18.011}, "sites": [["Hf", "9d", 0.5, 0, 0.5], ["Zr", "3b", 0, 0, 0.5], ["S", "6c", 0, 0, 0.2463], ["S", "18h", 0.1653, 0.8347, 0.0868]], "relaxed_in": "r²SCAN+rVV10", "starting_structure": "a calculated one from the Alexandria database"}, "values": {"host_band_gap_eV": 1.7, "stable_charges": [0], "further_charges_may_be_stable": true, "transition_levels": []}, "ground_state": {"method": "r²SCAN+rVV10", "program": "our DFT code", "energy_above_hull_meV_per_atom": 8, "magnetic_order": "none"}, "notes_on_the_results": {"notes": ["VASP then ran HSE06 on two of the defect's structures and on the perfect cell, with the atoms held. Those are the states that were stable in r²SCAN or might become so, and the hybrid hasn't tested any other charge. The valence-band top is the perfect cell's highest level, moved by r²SCAN's step from its k-point to the true top, and the gap of 1.7 eV is HSE06's by our DFT code. These values leave out spin–orbit coupling, which hardly changes the ground state's gap.", "The defect is neutral at every Fermi level, with no level found in the gap. No positive state was found to be stable in the gap. No negative state was found to be stable in the gap (though the crossing (0/−2) lies only 0.08 eV inside the conduction band).", "Counting from the valence-band top, the study from r²SCAN+rVV10's energies, in the same gap, has no level in the gap.", "At a charge of 0, it has 1 S at 2.05 Å, and one S atom has moved 1.2 Å away from it.", "No run was made at a positive charge, since the search stops where PBEsol shows no level of the defect's own for more holes, so such a state isn't ruled out. Not every starting structure settled in the search for a distortion that traps a hole at a charge of −2, so a lower state at a charge of −1 may have been missed."], "on_the_method": {"known_error": "This sort of defect wasn't checked systematically, but donors' levels deeper than 0.1 eV were 0.3 eV from measured ones on average, and anion vacancies' 0.5 eV."}}, "run_times": {"this_property": ["Our DFT code, r²SCAN single point, 2 runs (12 atoms): 9 s (50 k-points) and 12 s (5×5×5 k-mesh) on 4 vCPUs (AMD EPYC).", "Our DFT code, r²SCAN single point with band energies, 2 runs (12 atoms, 50 k-points): 11 s (bands at 11 k-points) and 16 s (bands at 33 k-points) on 4 vCPUs (AMD EPYC).", "Our DFT code, HSE06 single point with band energies (12 atoms, 4×4×4 k-mesh, bands at 1 k-point): 67 s on 16 vCPUs (AMD EPYC).", "Our DFT code, r²SCAN single point with band energies (12 atoms, 4×4×4 k-mesh, bands at 4 k-points): 7 s on 4 vCPUs (AMD EPYC).", "Our DFT code, r²SCAN DFPT Γ-point phonons, permittivity and Born charges with their ground state (12 atoms, 108 k-points, 6×6×6 k-mesh for the density and further k-points of its own for the field's response): 78 s on 16 vCPUs (AMD EPYC).", "pydefect, finite-size charge corrections, 13 runs: 2 to 5 s each on 4 vCPUs (AMD EPYC), summing to 38 s.", "Its runs, timed or not, include those on the perfect crystal, and the semilocal search for the defect's structures."]}}